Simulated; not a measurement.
{"formula": "BaSe", "space_group": "Fm-3m", "property": "electronic permittivity and Born charges", "method": {"name": "HSE06 perturbation theory, with the ions held, on the structure from r²SCAN+rVV10", "program": "dft", "known_error": "In our tests of HSE06 on 19 crystals without moments, the electronic permittivity was typically 2% from the measured one, and at worst 35% too low."}, "notes": ["The indices and the reflectance, at normal incidence, hold well below the gap and above the vibrations, and the polarisability is by Clausius and Mossotti's relation.", "The structure's stability wasn't tested in HSE06.", "The remaining notes are on the crystal's structure and ground state.", "The gap in r²SCAN+rVV10 is typically 20 to 30% too narrow, by our tests."], "structure": {"cell": {"a": 6.608}, "sites": [["Ba", "4a", 0, 0, 0], ["Se", "4b", 0.5, 0.5, 0.5]], "relaxed_in": "r²SCAN+rVV10", "starting_structure": "a measured one from the Crystallography Open Database"}, "values": {"electronic_permittivity": 4.7, "refractive_index": 2.17, "principal_refractive_indices": [2.168, 2.168, 2.168], "birefringence": 0.0, "reflectance_below_the_gap": 0.136, "electronic_polarisability_Å3_per_formula_unit": 9.51, "electronic_permittivity_tensor": [[4.7, 0, 0], [0, 4.7, 0], [0, 0, 4.7]], "born_charges_e": [{"site": "Ba", "mean": 2.53}, {"site": "Se", "mean": -2.53}]}, "measured": ["Measured: electronic permittivity 4.9 (rock-salt).", "Measured: electronic permittivity 4.97 (rock-salt).", "Measured: refractive index 2.268 (B1, at 589 nm).", "Measured: refractive index 2.289 (at 560 nm).", "Measured: refractive index 2.268 (cubic, at 589 nm, 298 K)."], "ground_state": {"method": "r²SCAN+rVV10", "program": "dft", "energy_above_hull_meV_per_atom": 0, "magnetic_order": "none"}, "run_times": {"this_property": ["HSE06 single point (2 atoms, 4×4×4 k-mesh): 5 s on 16 vCPUs (Intel Xeon).", "HSE06 DFPT permittivity and Born charges with their ground state (2 atoms, 4×4×4 k-mesh, 6×6×6 k-mesh for the field's response in a reduced basis, 3×3×3 k-mesh for the exact exchange in that response): 29 s on 16 vCPUs (Intel Xeon).", "Together these used 9.1 vCPU-minutes."]}}